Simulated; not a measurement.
{"formula": "LaSi3", "space_group": "P6_3/mmc", "property": "Bader charges", "method": {"name": "r²SCAN, with Bader's analysis of the density", "program": "our DFT code", "known_error": "In our tests on over 100 crystals, our DFT code's and VASP's mean charges of an element differed by 0.01 e in the median, and by about 0.3 e at most, in perchlorates, where our DFT code's match a calculation with all the electrons."}, "notes": ["A Bader charge is not an oxidation state: in a salt it's usually smaller, and in an alloy it also counts how the atoms share the space.", "Our own script averages the atoms' charges, and gives any maximum of the density on a bond between two like atoms of a non-metal or metalloid to those atoms.", "Electrons between the atoms, as in an electride, count as an atom's unless the density has a maximum there."], "values": {"mean_charges_e": {"La": 1.47, "Si": -0.49}, "mean_basin_volumes_Å3": {"La": 21.5, "Si": 19.3}}, "structure": {"cell": {"a": 6.343, "c": 4.554}, "sites": [["La", "2c", "1/3", "2/3", 0.25], ["Si", "6h", 0.8693, 0.7386, 0.25]], "relaxed_in": "r²SCAN", "starting_structure": "a calculated one from the Alexandria database"}, "ground_state": {"method": "r²SCAN", "program": "our DFT code", "energy_above_hull_meV_per_atom": 143, "magnetic_order": "none"}, "run_times": {"this_property": ["Our DFT code, r²SCAN single point with Bader charges (8 atoms, 704 k-points): 12 s on 4 vCPUs (Intel Xeon)."]}}